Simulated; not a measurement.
{"formula": "BaAgCrSe3", "space_group": "P2_1/m", "property": "magnetic ground state among collinear orders", "method": {"name": "r²SCAN", "program": "dft", "known_error": "On insulators without a U in our tests, it told rightly whether a magnet has a net moment or is an antiferromagnet in 124 of 135, missed measured ordered moments by 0.4 μB on average, and gave an order to 9 of 22 that really have none. Its competing phases and elements may have used one too. Put on one zero, their energies agreed within 0.13 meV per atom in nine of ten, but about one magnetic run in fifty ended in another state."}, "notes": ["The moments are spins alone, and a site's is that within a sphere whose radius is about 0.4 of its atom's shortest bond.", "A label such as Se1 counts that element's sites, in the structure's order."], "caution": "Some of these results are doubtful; see the notes after them.", "values": {"magnetic_order": "antiferromagnetic", "kind_of_order_is_decided_in_this_method": false, "net_moment_μB_per_formula_unit": 0.0, "site_moments_μB": {"Cr": [2.99, -2.99], "Se1": [0.07, -0.07], "Se2": [0.14, -0.14]}, "list_of_orders": [{"order": "the ground state's order (spins opposed in none of the Cr–Cr pairs at 3.81 Å, none at 6.90 Å, all at 6.91 Å and all at 7.39 Å)", "energy_meV_per_magnetic_atom": -0.9}, {"order": "spins opposed in none of the Cr–Cr pairs at 3.81 Å, none at 6.90 Å, none at 6.91 Å and all at 7.39 Å", "energy_meV_per_magnetic_atom": -0.5}, {"order": "parallel spins", "energy_meV_per_magnetic_atom": 0}, {"order": "spins opposed in none of the Cr–Cr pairs at 3.81 Å, none at 6.90 Å, all at 6.91 Å and none at 7.39 Å", "energy_meV_per_magnetic_atom": 0.5}, {"order": "spins opposed in all of the Cr–Cr pairs at 3.81 Å, all at 6.90 Å, all at 6.91 Å and all at 7.39 Å", "energy_meV_per_magnetic_atom": 28}]}, "structure": {"cell": {"a": 7.901, "b": 4.066, "c": 9.537, "beta": 108.36}, "sites": [["Ag", "2e", 0.0837, 0.25, 0.0969], ["Ba", "2e", 0.2321, 0.25, 0.7718], ["Cr", "2e", 0.672, 0.25, 0.6456], ["Se", "2e", 0.1173, 0.25, 0.3773], ["Se", "2e", 0.5412, 0.25, 0.3702], ["Se", "2e", 0.7127, 0.25, 0.9387]], "relaxed_in": "r²SCAN", "starting_structure": "a calculated one from the Open Quantum Materials Database"}, "ground_state": {"method": "r²SCAN", "program": "dft", "energy_above_hull_meV_per_atom": 52}, "notes_on_the_results": {"notes": ["By their coarse meshes of k-points, the list's energies can be several meV off.", "The magnetic order is undecided, since the lowest states are too close to rank with confidence. One of them has a net moment of 3.0 μB per formula unit, and the values are for another. Spins are parallel out to 6.90 Å, and opposed in all of the Cr–Cr pairs at 6.91 Å and in all at 7.39 Å. The spins form (100) layers 2.6 to 4.9 Å apart, two up and two down.", "This is the lowest state found from 11 collinear starts. The list's distances and energies, per Cr, are from rougher runs with fewer k-points, on the structure relaxed from parallel spins. With the full k-points, and relaxed only where that promised a gain, this state lies 0.9 meV per Cr below parallel spins. Relaxing this order promised next to no gain, so its structure is the one to which the parallel start relaxed. The gap depends on the order: in r²SCAN and on the same k-points, another state, with a net moment of 3.0 μB per formula unit, has a gap that is 0.11 eV narrower. In the rougher runs, an opposed order at +0.5 meV per Cr has a gap in r²SCAN that is 0.18 eV wider than parallel spins'. The list leaves out further states, from +13.6 up.", "Without a U, the gap in r²SCAN of a compound with moments on an open d shell can be several times too narrow."]}}